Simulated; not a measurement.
{"formula": "UIrSi3", "space_group": "I4mm", "property": "Mössbauer parameters", "of": {"nucleus": "193Ir"}, "method": {"name": "r²SCAN", "program": "dft", "known_error": "These runs use the DFT code's usual PAW data, as the ground state did."}, "notes": ["The hyperfine field rests on the calculated magnetic order, leaves out its orbital and dipolar parts, which can be as large, and isn't given as a value. It has hardly been tested at this nucleus, and may be several times off.", "Spin–orbit coupling is left out, which can move the gradients at and beside U and Ir. In our tests it moved some heavy elements' by next to nothing, and Bi's in Bi₂Se₃ by over half.", "The gradients are those of the magnetic state, whose order, uneven filling of the orbitals or slight distortion can give a site a gradient or an asymmetry that the structure's symmetry forbids.", "The remaining notes are on the crystal's structure and ground state.", "A partly filled 5f shell has several states in r²SCAN, and a calculation can end in one that is up to 0.1 eV per atom above the lowest, with another gap and another ranking of the magnetic orders. In our tests, r²SCAN's volumes for metals with moments on uranium ran from 4% too small to 7% too large.", "DFT can miss strong correlation in the 5f bands of uranium, so the real states at the Fermi level may be quite different.", "r²SCAN can give a metal moments that are too large, or that the real one lacks, and can choose the wrong order."], "caution": "The crystal's structure or ground state is in some doubt; see the notes after the results.", "structure": {"cell": {"a": 4.18, "c": 9.813}, "sites": [["U", "2a", 0, 0, 0], ["Ir", "2a", 0, 0, 0.3444], ["Si", "2a", 0, 0, 0.5837], ["Si", "4b", 0, 0.5, 0.2321]], "relaxed_in": "r²SCAN", "starting_structure": "a calculated one from the Materials Project"}, "values": {"sites": {"Ir": {"isomer_shift_mm_per_s": 0.75, "quadrupole_splitting_mm_per_s": -1.19, "Vzz_1e21_V_per_m2": -7.68, "asymmetry": 0.09, "Vzz_axis": "along c (towards a neighbouring Si)", "contact_hyperfine_field_T": null}}}, "ground_state": {"method": "r²SCAN", "program": "dft", "energy_above_hull_meV_per_atom": 0, "magnetic_order": "antiferromagnetic"}, "notes_on_the_results": {"notes": ["The parameters are for atoms at rest. Velocities are for the γ ray of 73 keV. The splitting has the sign of eQVzz, for the ground level's tabulated quadrupole moment Q of +751 mb (Stone, IAEA, INDC(NDS)-0833, 2021).", "At Ir the calculation gives a contact hyperfine field of size 1.0 T.", "By Löwdin's projections in the DFT code, Ir's d orbitals hold 8.07 electrons, and dxy + dx²−y² − (dxz + dyz)/2 − dz² is −0.03, with z along the axis of Vzz. These counts move charge from anions to cations, so they compare only between sites with like neighbours, and to about 0.03 electron. A positive imbalance makes Vzz more positive, but uneven p orbitals, which aren't counted, often outweigh it.", "The isomer shift is against Ir metal, from the density at the nucleus by a straight line that is fitted to the measured shifts of 7 sites. So few sites make the known error itself unsure, and five of them are complex ions, which we calculated in salts of our own choice.", "The remaining notes are on the crystal's structure and ground state.", "The ground state's moments on uranium are the spins alone, without the orbital moments that spin–orbit coupling brings. The real moments on uranium, and their order, may be quite different, and in many such metals they vanish.", "In its magnetic order, a distortion strains the crystal by up to 0.3% and shifts atoms by up to 0.02 Å, which is averaged out in the structure that is given.", "Spin–orbit coupling takes the ground state's density of states at the Fermi level from 0.36 to 0.44 per eV per atom."]}, "run_times": {"this_property": ["r²SCAN single point with electric field gradients (10 atoms, 2,700 k-points, spin-polarised): 2.2 min on 16 vCPUs (Intel Xeon).", "r²SCAN single point with electric field gradients on a coarser k-mesh as a check (10 atoms, 1,152 k-points, spin-polarised): 1.8 min on 16 vCPUs (Intel Xeon).", "r²SCAN single point (10 atoms, 576 k-points, spin-polarised): 2.0 min on 16 vCPUs (AMD EPYC).", "Together these used 97 vCPU-minutes."]}}